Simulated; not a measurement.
{"formula": "HgCl", "space_group": "I4/mmm", "property": "the electronic and static permittivities, Born charges and optical vibrations at Γ", "method": {"name": "the dielectric response, starting from the crystal as relaxed in RPBE", "program": "our DFT code", "run_in": "RPBE", "as_run": ["Our DFT code calculated the response to a field and the vibrations at Γ by perturbation theory in RPBE, for the relaxed crystal."], "by_quantity": ["birefringence: RPBE, of the electrons alone, at long wavelengths; in size", "refractive index: RPBE, of the electrons alone, at long wavelengths"], "in_general": "Perturbation theory gives the electronic permittivity and, except in most magnets, the Born charges. Where it can't take the ground state's functional, another stands in. Harmonic vibrations give the ions' part. Against measurements, r²SCAN's electronic permittivity was typically 5% off (HSE06's 2%), at worst 31% high or 66% low, and the top frequency 3%. Across 120 crystals, r²SCAN's static permittivity was typically 4% off below 20, and 21% above. Our DFT code gives the electrons' response and force constants. A repeat uses VASP. Our own scripts take slopes where runs give only forces or Berry phases, impose symmetry and sum rules, find the modes, and apply Gonze and Lee's formulas."}, "notes": ["Our DFT code calculated the response to a field and the vibrations at Γ by perturbation theory in RPBE, for the relaxed crystal."], "caution": "Some of these results are doubtful; see the notes after them.", "structure": {"cell": {"a": 5.645, "c": 11.294}, "sites": [["Hg", "4e", 0, 0, 0.1155], ["Cl", "4e", 0, 0, 0.327]], "relaxed_in": "RPBE", "starting_structure": "a measured one from the Crystallography Open Database"}, "values": {"electronic_permittivity": 2.89, "static_permittivity": 5.8, "refractive_index": 1.7, "birefringence": 0.607, "lowest_optical_vibration_at_Γ_in_cm⁻¹": 28, "highest_vibration_at_Γ_without_the_longitudinal_shift_in_cm⁻¹": 296, "highest_vibration_at_Γ_with_the_longitudinal_shift_in_cm⁻¹": 303}, "notes_on_the_results": {"notes": ["Electronic permittivity ε∞, with the ions held: 2.17 in the plane of a and b and 4.33 along c, with a mean of 2.89. Well below the gap and above the vibrations, the mean gives a refractive index of 1.700, and the birefringence is 0.607, with the higher index for a field along c.", "Born charges in e, as means over directions: Hg +1.14 (principal values +0.61, +0.61 and +2.19), Cl −1.14 (principal values −2.19, −0.61 and −0.61).", "Static permittivity, with the ions free and the cell held: 5.95 in the plane of a and b and 5.54 along c, with a mean of 5.82. Of the 2.93 that the ions add to the mean, 2.52 comes from the vibration at 42 cm⁻¹ (kinetic energy 85% Cl and 15% Hg) and 0.41 from that at 268 cm⁻¹ (85% Cl and 15% Hg). The polar vibrations' mean frequency, weighted by what each adds and taken over inverse squares, is 45 cm⁻¹.", "Optical vibrations at Γ, without the longitudinal shift, in cm⁻¹: 28 (×2), 42* (×2), 91 (×2), 142, 268*, 296. Those marked * are infrared-active. The lowest one's kinetic energy is 66% Hg and 34% Cl, and the highest one's 74% Cl and 26% Hg. With the field that a long polar wave brings, the highest frequency in any direction is 303 cm⁻¹, and that vibration's kinetic energy is 85% Cl and 15% Hg."], "on_the_method": {"caveats": ["Its layers, chains or molecules are all but unbound in this functional, so its volume probably depends on where the relaxation stopped."]}}, "run_times": {"this_calculation": ["Our DFT code, RPBE DFPT Γ-point phonons, permittivity and Born charges with their ground state (4 atoms, 75 k-points, 144-point k-mesh for the field's response in a reduced basis): 2.1 min on 4 vCPUs (AMD EPYC)."]}}